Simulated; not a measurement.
{"material": "amorphous Nb₀.₈Ba₀.₂O₁.₆N₀.₄ on 4H-SiC", "family": "amorphous insulators on GaN and silicon carbide", "design": {"channel": "4H-SiC", "host": "Nb", "guest": "Ba", "share": 0.2, "nitrogen": 0.2}, "what": "one cell of amorphous Nb₀.₈Ba₀.₂O₁.₆N₀.₄", "formula": "Ba7Nb28N14O56", "method": "Quenched from the melt with the learned potential PET-MAD, which also gave the vibrations, and relaxed with its cell in r²SCAN (our DFT code). The gap with vibrations is from one snapshot, so its difference from the gap at rest is noisy. A gap is at Γ. It passes over one filled level for every 20 anions, and up to as many empty ones that are spread over fewer than ten atoms. The optical permittivity is from r²SCAN in VASP.", "check_against_measurements": {"summary": "Barriers for holes were compared with 18 photoemission values from three groups, mostly of simple oxides on GaN. A change of insulator within one group's values was 0.63 eV off, against 1.03 eV for predicting no change, but among the metal oxides alone it was hardly better than predicting no change. Barriers for electrons failed the same check (1.6 eV off, no better than no change), and oxynitrides, the interface's own dipole and the other properties are unchecked.", "properties": {"barrier for holes": {"bar": "missed, with an error in a change of 0.63 eV, where 0.5 was allowed and predicting no change gives 1.03", "least_change_taken_as_resolved": "0.65 eV"}}, "failed": {"barrier for electrons": "an error in a change of 1.63 eV, against a bar of 0.50 and 1.60 for predicting no change"}}, "known_limit": "Against 12 measured cases on GaN and SiC, ten of this method's conduction edges were within about 0.8 eV, as often high as low. MgO's was about 3 eV too low, and that of an oxide of Al and Ti 1.5 eV too high. So a change in the barrier for electrons between insulators was no better than predicting none.", "caveats": ["By our own rule, a cell is partly crystallised if its cations' strongest Bragg peak is over half a perfect crystal's. Glassy ones have 0.15 to 0.4 of it, and some lie between.", "The hybrid's gaps of these glasses can miss those of real films by about 2 eV either way. Silica's is 9.9 eV against a measured 8.9 (Afanas'ev and Stesmans, 2000), and MgO's barriers on GaN are 2.3 eV for holes and 0.1 for electrons, against a measured 1.2 and 2.8 (Supardan and colleagues, 2019)."], "quench_ps": 14.4, "partly_crystallised": false, "gap_ev": {"r2scan": 2.84, "hse06": 3.654, "dielectric_dependent_pbe0": 4.307, "dielectric_dependent_pbe0_with_vibrations": 4.149}, "cations": {"Ba": {"anions_around": 6.286, "median_bond_angstrom": 2.778}, "Nb": {"anions_around": 5.25, "median_bond_angstrom": 1.97}}, "largest_force_left_ev_angstrom": 0.055, "structure_from_learned_potential": {"lattice_angstrom": [[12.302, 0.0, 0.0], [0.0, 12.302, 0.0], [0.0, 0.0, 12.302]], "sites_fractional": [["O", 0.0192, 0.9798, 0.7822], ["Nb", 0.1705, 0.0034, 0.7421], ["Nb", 0.2517, 0.0977, 0.0477], ["O", 0.1732, 0.5432, 0.5248], ["Ba", 0.342, 0.8755, 0.238], ["O", 0.6599, 0.1142, 0.577], ["N", 0.4823, 0.3841, 0.8948], ["Ba", 0.43, 0.0479, 0.5681], ["O", 0.5571, 0.1831, 0.9682], ["O", 0.2635, 0.2569, 0.1185], ["Nb", 0.7083, 0.051, 0.2446], ["O", 0.6773, 0.4784, 0.9466], ["O", 0.7568, 0.6095, 0.7294], ["Nb", 0.4991, 0.049, 0.029], ["O", 0.1672, 0.9628, 0.5891], ["O", 0.9325, 0.7856, 0.3806], ["O", 0.8486, 0.0199, 0.1658], ["O", 0.3954, 0.068, 0.1447], ["O", 0.2181, 0.9621, 0.0846], ["Nb", 0.8458, 0.6555, 0.3698], ["N", 0.3661, 0.1062, 0.9398], ["O", 0.1535, 0.1058, 0.9067], ["Nb", 0.3095, 0.5156, 0.6206], ["O", 0.1018, 0.3221, 0.2768], ["O", 0.03, 0.3362, 0.0289], ["N", 0.9025, 0.1361, 0.9277], ["O", 0.4868, 0.6417, 0.4309], ["Nb", 0.1558, 0.991, 0.4361], ["O", 0.2537, 0.9055, 0.8038], ["O", 0.9299, 0.9699, 0.5232], ["O", 0.4412, 0.8563, 0.4312], ["Nb", 0.7185, 0.7224, 0.6519], ["Nb", 0.0071, 0.2507, 0.409], ["Nb", 0.6612, 0.8831, 0.9121], ["N", 0.8181, 0.6829, 0.5256], ["O", 0.0549, 0.2688, 0.7966], ["O", 0.1634, 0.6366, 0.3538], ["O", 0.7166, 0.8591, 0.2657], ["Nb", 0.5904, 0.8578, 0.3663], ["O", 0.5621, 0.4373, 0.3524], ["Nb", 0.1466, 0.3581, 0.1325], ["O", 0.2532, 0.7117, 0.1202], ["O", 0.8394, 0.6922, 0.1945], ["N", 0.1709, 0.4985, 0.1987], ["N", 0.2926, 0.3041, 0.8528], ["O", 0.684, 0.7809, 0.033], ["Nb", 0.2005, 0.2683, 0.7356], ["Ba", 0.7366, 0.2727, 0.0268], ["O", 0.2809, 0.4106, 0.3815], ["O", 0.5637, 0.6697, 0.6396], ["Nb", 0.5566, 0.4886, 0.0283], ["Nb", 0.4595, 0.7532, 0.5555], ["N", 0.2525, 0.1308, 0.6971], ["O", 0.6841, 0.1918, 0.2303], ["Nb", 0.6758, 0.1391, 0.7329], ["Nb", 0.1525, 0.4716, 0.3675], ["O", 0.0648, 0.9889, 0.2971], ["Nb", 0.4393, 0.2293, 0.8655], ["O", 0.1009, 0.1459, 0.4577], ["O", 0.0459, 0.3869, 0.4591], ["Nb", 0.3415, 0.4604, 0.8949], ["Nb", 0.2984, 0.5718, 0.1206], ["O", 0.8259, 0.8983, 0.9122], ["N", 0.3162, 0.6878, 0.5801], ["O", 0.0822, 0.1407, 0.0949], ["Nb", 0.1782, 0.703, 0.4988], ["Nb", 0.9233, 0.8074, 0.5448], ["O", 0.7657, 0.0387, 0.394], ["N", 0.4118, 0.5678, 0.998], ["Ba", 0.4416, 0.2905, 0.267], ["O", 0.5566, 0.3697, 0.114], ["O", 0.6106, 0.5924, 0.1453], ["Nb", 0.5409, 0.5731, 0.3118], ["Ba", 0.0573, 0.741, 0.2109], ["O", 0.9441, 0.5534, 0.3463], ["Ba", 0.6142, 0.4586, 0.7224], ["Nb", 0.9831, 0.0803, 0.2037], ["Nb", 0.8778, 0.0132, 0.8289], ["O", 0.4046, 0.546, 0.2271], ["O", 0.5383, 0.7635, 0.2491], ["N", 0.8242, 0.0802, 0.6971], ["O", 0.6362, 0.8223, 0.5062], ["Nb", 0.6945, 0.729, 0.1732], ["O", 0.5672, 0.0035, 0.3277], ["N", 0.0568, 0.7475, 0.5822], ["Nb", 0.0353, 0.2047, 0.9375], ["N", 0.9353, 0.1967, 0.2783], ["N", 0.5119, 0.9152, 0.9541], ["O", 0.7111, 0.2726, 0.7767], ["O", 0.4404, 0.4649, 0.591], ["Ba", 0.3973, 0.7631, 0.8372], ["O", 0.1852, 0.8379, 0.4033], ["O", 0.2293, 0.4594, 0.0129], ["O", 0.8851, 0.2127, 0.5033], ["O", 0.6843, 0.0369, 0.8532], ["O", 0.8285, 0.837, 0.6711], ["O", 0.691, 0.6373, 0.332], ["O", 0.6322, 0.0162, 0.1089], ["Nb", 0.8189, 0.0797, 0.5328], ["O", 0.2347, 0.3702, 0.6315], ["O", 0.286, 0.038, 0.3962], ["O", 0.6394, 0.8021, 0.793], ["O", 0.4476, 0.8657, 0.6541], ["O", 0.5075, 0.1727, 0.7385], ["N", 0.3167, 0.5489, 0.7733]]}, "structure_after_r2scan": {"lattice_angstrom": [[12.295, 0.247, 0.119], [0.247, 12.234, -0.124], [0.119, -0.124, 12.271]], "sites_fractional": [["O", 0.0218, 0.98, 0.7819], ["Nb", 0.1735, 0.0079, 0.7442], ["Nb", 0.2483, 0.0975, 0.0522], ["O", 0.1729, 0.5501, 0.5268], ["Ba", 0.3487, 0.8744, 0.2388], ["O", 0.6607, 0.1147, 0.579], ["N", 0.4761, 0.379, 0.8938], ["Ba", 0.4346, 0.0499, 0.5604], ["O", 0.5496, 0.1809, 0.9653], ["O", 0.2599, 0.2555, 0.1234], ["Nb", 0.7065, 0.0563, 0.2466], ["O", 0.6662, 0.4774, 0.9376], ["O", 0.758, 0.5969, 0.725], ["Nb", 0.4977, 0.0482, 0.0296], ["O", 0.1662, 0.9705, 0.5888], ["O", 0.9282, 0.7803, 0.3804], ["O", 0.8477, 0.0282, 0.1645], ["O", 0.3922, 0.0665, 0.1463], ["O", 0.216, 0.9633, 0.0916], ["Nb", 0.8524, 0.6453, 0.3692], ["N", 0.3631, 0.1017, 0.9401], ["O", 0.1529, 0.1027, 0.9082], ["Nb", 0.3097, 0.5162, 0.6192], ["O", 0.0902, 0.3311, 0.2791], ["O", 0.0306, 0.3411, 0.0265], ["N", 0.9024, 0.1385, 0.9292], ["O", 0.495, 0.6391, 0.4269], ["Nb", 0.1543, 0.9962, 0.4365], ["O", 0.2575, 0.9052, 0.7982], ["O", 0.9277, 0.9679, 0.521], ["O", 0.4462, 0.8552, 0.4301], ["Nb", 0.7211, 0.7115, 0.6493], ["Nb", 0.0009, 0.2598, 0.4133], ["Nb", 0.669, 0.8754, 0.9138], ["N", 0.8247, 0.6716, 0.5242], ["O", 0.052, 0.267, 0.7933], ["O", 0.1572, 0.6415, 0.3555], ["O", 0.7211, 0.858, 0.2625], ["Nb", 0.5976, 0.8598, 0.3673], ["O", 0.5718, 0.4308, 0.3461], ["Nb", 0.142, 0.361, 0.1357], ["O", 0.2524, 0.7136, 0.1319], ["O", 0.8475, 0.6857, 0.1948], ["N", 0.1686, 0.5011, 0.2017], ["N", 0.2839, 0.3078, 0.8551], ["O", 0.6958, 0.7735, 0.0325], ["Nb", 0.1987, 0.2745, 0.7326], ["Ba", 0.7277, 0.2681, 0.0232], ["O", 0.2724, 0.4084, 0.3799], ["O", 0.567, 0.6667, 0.6364], ["Nb", 0.5492, 0.4892, 0.027], ["Nb", 0.4606, 0.7509, 0.5519], ["N", 0.2563, 0.1346, 0.6986], ["O", 0.674, 0.1973, 0.2365], ["Nb", 0.6723, 0.1349, 0.7382], ["Nb", 0.1438, 0.4771, 0.3729], ["O", 0.0626, 0.9928, 0.2973], ["Nb", 0.429, 0.2246, 0.8643], ["O", 0.0966, 0.1529, 0.4596], ["O", 0.0431, 0.3908, 0.4706], ["Nb", 0.3387, 0.4624, 0.8944], ["Nb", 0.2962, 0.5711, 0.1268], ["O", 0.832, 0.8966, 0.9113], ["N", 0.3193, 0.6887, 0.5763], ["O", 0.0802, 0.1471, 0.0959], ["Nb", 0.1795, 0.7088, 0.4975], ["Nb", 0.9209, 0.8073, 0.5433], ["O", 0.7689, 0.0427, 0.3922], ["N", 0.4062, 0.573, 0.9967], ["Ba", 0.4419, 0.2897, 0.2701], ["O", 0.5509, 0.369, 0.1106], ["O", 0.6157, 0.5883, 0.1415], ["Nb", 0.5496, 0.5669, 0.3058], ["Ba", 0.0554, 0.7637, 0.2106], ["O", 0.9583, 0.5431, 0.3448], ["Ba", 0.6104, 0.4535, 0.7203], ["Nb", 0.981, 0.0867, 0.2044], ["Nb", 0.8793, 0.0144, 0.8306], ["O", 0.4099, 0.5418, 0.2249], ["O", 0.5484, 0.7616, 0.2502], ["N", 0.825, 0.0787, 0.6973], ["O", 0.6441, 0.8209, 0.5035], ["Nb", 0.7018, 0.7226, 0.1728], ["O", 0.5686, 0.008, 0.3345], ["N", 0.0573, 0.7555, 0.584], ["Nb", 0.0338, 0.2081, 0.9358], ["N", 0.9302, 0.2044, 0.2814], ["N", 0.5182, 0.9107, 0.9566], ["O", 0.7033, 0.2674, 0.7872], ["O", 0.44, 0.46, 0.5825], ["Ba", 0.4063, 0.7609, 0.8341], ["O", 0.1874, 0.8419, 0.4006], ["O", 0.2305, 0.4595, 0.0176], ["O", 0.8783, 0.2194, 0.5066], ["O", 0.6849, 0.0313, 0.8542], ["O", 0.8242, 0.8303, 0.6692], ["O", 0.7006, 0.626, 0.3268], ["O", 0.6307, 0.0227, 0.111], ["Nb", 0.8174, 0.0847, 0.5327], ["O", 0.234, 0.3741, 0.6278], ["O", 0.2843, 0.0397, 0.3947], ["O", 0.6452, 0.7913, 0.7965], ["O", 0.4516, 0.8664, 0.6507], ["O", 0.5048, 0.1672, 0.7369], ["N", 0.3205, 0.5516, 0.7712]]}, "run_times": ["r²SCAN and HSE06 on the channel's crystal in our DFT code (8 atoms): 8 s on 16 vCPUs (Intel Xeon).", "melt, quench and vibrations of the glass with PET-MAD, 6 runs (105 atoms): 2,653 to 2,904 s each on 4 vCPUs (AMD EPYC).", "r²SCAN relaxation of the glass in our DFT code, 6 runs (105 atoms): 193 to 1,558 s each on 16 vCPUs (AMD EPYC, Intel Xeon).", "levels of the glass in our DFT code, once with HSE06 and twice with dielectric-dependent PBE0, 6 runs (105 atoms): 345 to 548 s each on 16 vCPUs (AMD EPYC, Intel Xeon).", "melt and quench of the insulator on the channel with PET-MAD, 10 runs (269 atoms): 1,257 to 3,657 s each on 16 vCPUs (AMD EPYC).", "r²SCAN relaxation of the stack in our DFT code, 10 runs (365 atoms): 200 to 943 s each on 16 vCPUs (AMD EPYC, Intel Xeon)."]}